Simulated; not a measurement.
{"formula": "KPb2Cl5", "space_group": "P2_1/c", "property": "electric field gradients and quadrupole couplings", "method": {"name": "r²SCAN+rVV10", "program": "dft", "known_error": "In our tests on 74 crystals, 83 quadrupole couplings of various elements lay typically 10% from the measured ones, and within 25% four times in five, though small ones can be far off."}, "notes": ["The gradients are for atoms at rest. Vzz is the tensor's principal value of largest size. A coupling is the size of eQVzz/h, for the isotope's tabulated quadrupole moment Q (Stone, IAEA, INDC(NDS)-0833, 2021). A site's number counts its element's sites in the structure's order.", "Spin–orbit coupling is left out, which can move the gradients at and beside Pb. In our tests it moved some heavy elements' by next to nothing, and Bi's in Bi₂Se₃ by over half.", "We haven't compared a gradient at Pb1 and Pb2 with measurement, so the known error doesn't cover it.", "The remaining notes are on the crystal's structure and ground state.", "Without spin–orbit coupling, the gap in r²SCAN+rVV10 of a halide of Tl or Pb is typically about 10% too narrow.", "With spin–orbit coupling a gap in r²SCAN+rVV10 is usually too narrow, so it needn't be nearer the real one than the gap without."], "caution": "Some of these results are doubtful; see the notes after them.", "structure": {"cell": {"a": 8.811, "b": 7.871, "c": 12.409, "beta": 89.99}, "sites": [["K", "4e", 0.0089, 0.0514, 0.3302], ["Pb", "4e", 0.2449, 0.5689, 0.4931], ["Pb", "4e", 0.4934, 0.5123, 0.1752], ["Cl", "4e", 0.0422, 0.1787, 0.0843], ["Cl", "4e", 0.2638, 0.689, 0.7222], ["Cl", "4e", 0.2701, 0.1558, 0.8112], ["Cl", "4e", 0.2747, 0.5386, 0.9988], ["Cl", "4e", 0.4571, 0.1671, 0.0978]], "relaxed_in": "r²SCAN+rVV10", "starting_structure": "a calculated one from the Materials Project"}, "values": {"sites": {"K": {"Vzz_1e21_V_per_m2": 1.02, "asymmetry": 0.39, "isotope": "39K", "quadrupole_coupling_size_MHz": 1.49, "highest_NQR_line_MHz": 0.761}, "Pb1": {"Vzz_1e21_V_per_m2": -6.48, "asymmetry": 0.58}, "Pb2": {"Vzz_1e21_V_per_m2": 3.57, "asymmetry": 0.52}, "Cl1": {"Vzz_1e21_V_per_m2": -3.4, "asymmetry": 0.87, "Vzz_axis": "at 84° to its shortest bond (to Pb)", "isotope": "35Cl", "quadrupole_coupling_size_MHz": 6.71, "highest_NQR_line_MHz": 3.76}, "Cl2": {"Vzz_1e21_V_per_m2": 2.55, "asymmetry": 0.15, "Vzz_axis": "at 21° to its shortest bond (to Pb)", "isotope": "35Cl", "quadrupole_coupling_size_MHz": 5.03, "highest_NQR_line_MHz": 2.53}, "Cl3": {"Vzz_1e21_V_per_m2": -3.5, "asymmetry": 0.82, "Vzz_axis": "at 68° to its shortest bond (to Pb)", "isotope": "35Cl", "quadrupole_coupling_size_MHz": 6.92, "highest_NQR_line_MHz": 3.83}, "Cl4": {"Vzz_1e21_V_per_m2": -3.71, "asymmetry": 0.26, "Vzz_axis": "at 88° to its shortest bond (to Pb)", "isotope": "35Cl", "quadrupole_coupling_size_MHz": 7.34, "highest_NQR_line_MHz": 3.71}, "Cl5": {"Vzz_1e21_V_per_m2": 4.78, "asymmetry": 0.01, "Vzz_axis": "at 14° to its shortest bond (to Pb)", "isotope": "35Cl", "quadrupole_coupling_size_MHz": 9.45, "highest_NQR_line_MHz": 4.72}}}, "ground_state": {"method": "r²SCAN+rVV10", "program": "dft", "energy_above_hull_meV_per_atom": 0, "magnetic_order": "none"}, "notes_on_the_results": {"notes": ["By Löwdin's projections, Cl3's p orbital along the axis of Vzz holds 1.90 electrons, and the two across it 1.81 each on average; Cl4's p orbital along the axis of Vzz holds 1.88 electrons, and the two across it 1.83 each on average; Cl5's p orbital along the axis of Vzz holds 1.76 electrons, and the two across it 1.85 each on average. These counts move charge from anions to cations, so they compare only between sites with like neighbours, and to about 0.03 electron. In our tests an imbalance of under 0.2 electron followed the gradient poorly.", "Where the asymmetry is near 1, Vzz's sign and axis say little.", "The remaining notes are on the crystal's structure and ground state.", "The ground state's band edges weren't searched for again with spin–orbit coupling, so its gap with that may be too wide."]}, "run_times": {"this_property": ["r²SCAN+rVV10 single point with electric field gradients (32 atoms, 48 k-points): 28 s on 16 vCPUs (AMD EPYC).", "r²SCAN+rVV10 single point (32 atoms, 48 k-points): 36 s on 16 vCPUs (AMD EPYC).", "Together these used 17 vCPU-minutes."]}}